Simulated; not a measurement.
{"formula": "Fr3NpCl6", "space_group": "C2/m", "property": "magnetic ordering temperature, exchange couplings and magnons", "method": {"name": "r²SCAN+U (U = 1 eV on Np) fit to collinear orders' energies, with a classical Monte Carlo", "program": "The DFT code and UppASD 6.0.2", "known_error": "Our tests had too few crystals with such spins to give its error."}, "notes": ["These values belong to the calculated collinear order, which may well not be the real one, and another order would have others.", "The couplings are from the energies of collinear orders, with the relaxed crystal held. 14 runs were made, in cells of up to 40 atoms. The k-meshes have 6 to 18 points.", "The remaining notes are on the crystal's structure and ground state.", "Nearly all the compounds of Fr from which the hull is built are copies of like elements' compounds, so a missing competing phase is likelier than usual.", "The ground state's moments on neptunium are the spins alone, without the orbital moments that spin–orbit coupling brings. The real moments on neptunium, and their order, may be quite different, or they may vanish.", "With spin–orbit coupling a gap in r²SCAN+U is usually too narrow, so it needn't be nearer the real one than the gap without.", "r²SCAN+U can choose the wrong magnetic order, or give one to a crystal that really has none."], "caution": "Some of these results are doubtful; see the notes after them.", "structure": {"cell": {"a": 14.076, "b": 8.105, "c": 8.678, "beta": 121.71}, "sites": [["Fr", "2a", 0, 0, 0], ["Fr", "4i", 0.2394, 0, 0.7297], ["Np", "2d", 0, 0.5, 0.5], ["Cl", "4i", 0.2903, 0, 0.1865], ["Cl", "8j", 0.0719, 0.2642, 0.356]], "relaxed_in": "r²SCAN+U (U = 1 eV on Np)", "starting_structure": "a guess, made by putting other elements into another crystal's structure, with its cell estimated from like compounds, by learned potentials and a fit to DFT's volumes"}, "values": {"curie_temperature_K": null}, "ground_state": {"method": "r²SCAN+U", "program": "dft", "energy_above_hull_meV_per_atom": 0, "magnetic_order": "ferromagnetic", "kind_of_order_is_decided_in_this_method": false}, "notes_on_the_results": {"notes": ["The fit is too poor for any of the figures below to be given as a value. Such a misfit comes from couplings of more than two spins, from orbitals that are filled differently in different orders, or from longer couplings than could be fitted.", "They are fitted to E = −Σ J e·e over pairs of unit vectors, so a positive J favours parallel spins. There are 4 couplings, out to 8.8 Å, which take in those of longer bonds. Of the couplings, 3 are too small to tell from none, and taken as none. The fit misses the energies by 0.00 meV per spin, where those energies span 0.02 meV per spin. The spins are Np 4.0 μB, by the orders' net moments. Spin–orbit coupling is left out, and the functional describes the f moments of Np badly, so what follows may be far from the truth.", "No coupling reaches 0.01 meV, so its spins are as good as free, and there are no values.", "The remaining notes are on the crystal's structure and ground state.", "The magnetic order is undecided, since the lowest states are too close to rank with confidence. The spins lie 8.1 Å or more apart and hardly couple, so they would be paramagnetic at all but the lowest temperatures."]}, "run_times": {"this_property": ["r²SCAN+U single point, 12 runs (spin-polarised): from 30 s (20 atoms, 18 k-points) to 2.5 min (40 atoms, 8 k-points) on 16 vCPUs, summing to 12 min.", "r²SCAN+U single point, 2 runs (20 atoms, 12 k-points, spin-polarised): 77 s to 1.7 min each on 4 vCPUs (Intel Xeon).", "Together these used 3.5 vCPU-hours."]}}